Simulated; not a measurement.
{"series": "XPS lines: the O vacancy in a stack of SiO₂ on strained Si₀.₇₅Ge₀.₂₅(001), by its depth at interface 1, strained Si₀.₇₅Ge₀.₂₅(001) under SiO₂", "what_changes": "its depth. The atom with the hole differs too, as each member says", "about": "These values are gathered from the members' own records, and the series may have further members that aren't given here. A pair of members is compared in the methods that have both. The methods disagree on it if two put it in opposite orders, each by more than any stated margin, and it's otherwise too close to tell if one is within that margin. Signs are counted likewise. A percentage is null where the mean size is within the margin. Agreement between methods doesn't show that they're right.", "quantities": [{"quantity": "the change that the defect makes in an atom's O 1s binding energy, in eV, with the defect in charge 0", "methods_and_checks": ["XPS binding energies by ΔSCF in VASP 6.6.1, with plane waves to 420 eV and PAW potentials, in the screened hybrid HSE06, the meta-GGA r²SCAN and the GGA PBEsol, each self-consistent. A binding energy is the total energy with one core electron taken from one atom, less the ground state's, with the atoms held. The valence electrons relax about the hole. The hole is spherical and has no spin, and the other core electrons are frozen, so there are no multiplets, spin–orbit splittings, satellites or widths. The structures were relaxed beforehand in our DFT code's HSE06. The runs have the one k-point (¼, ¼, ¼). The electron leaves the cell, and the hole's periodic images are removed by this study's own solution of Komsa and Pasquarello's model, with the layers' calculated optical permittivities. That leaves a lone hole at its nearest interface, with the thick layer on each side going on for ever, and with any layer of under 8.5 Å between them as it is. No layer has free carriers. The defect has the lowest form that a search found near its site, from starts that were built by rule or proposed by learned potentials. It's named as it was built, and its bonds show what it became. Only a few of the added and near atoms have a hole. Most near ones were picked for a bond to an added atom or for the largest change of their potential in our DFT code, so they aren't typical. Each charge has the spin that a search for lower electronic states found in our DFT code, and keeps it with the hole. Of the charges that stayed at the defect, those given are up to three that HSE06 has lowest as the Fermi level crosses the gap of Si₀.₇₅Ge₀.₂₅, with the one at its top, and the neutral one of a bare O vacancy. None under −4 was tried, and those over +4 only for some impurities and added protons. The defect's own images are removed by that model too, with static permittivities, and its cell is lined up with the clean stack at the far atoms. Each binding energy is calculated as a difference from the same line in a gas, and put on an absolute scale by the measured O 1s at 539.9 eV in H₂O (as given in Huang, J. Chem. Theory Comput., 20, 7990, 2024). A shift uses no measured value. The valence edge of Si₀.₇₅Ge₀.₂₅ is its bulk's, at the layer's middle in the clean stack, in each functional's own bands, and a crystal's includes spin–orbit coupling. Its distance from this cell's last filled level is our DFT code's, with r²SCAN's for PBEsol. A measurement from the Fermi level is higher by that level's height over the edge. Against measurements, this study's HSE06 values (r²SCAN's at metals) were off on average by 0.32 eV (28.4%) in 55 shifts of atoms at interfaces or defects (with the right sign in 50 of the 51 of 0.3 eV or more), 0.33 eV (12.1%) in 16 shifts between layers (with the right sign in 16 of the 16 of 0.3 eV or more) and 0.42 eV (42% of a typical shift of 1 eV) in 38 lines counted from another element's or from a metal's Fermi level. Our marks are 25% with nine right signs in ten for each of the first two groups, and 0.5 eV for the third. By those, the first misses. Without GeO₂'s values, whose miss led us to change Ge's PAW file, the first group was 0.29 eV (26.6%) off, and the first misses. 49 more measured values have no calculated one. A measured peak's assignment to a bonding is itself often inferred, and some were measured on another shell, as Ga's and Ge's 3d. Of the shifts in the first two groups, O's 12 were 0.50 eV (32.1%) off. As a test of the frozen core, HSE06's shifts between gas molecules were set against all-electron ΔSCF in PySCF: O 1s was, on average over 15 shifts, 0.02 eV (1%) off. Each value is one atom's, in one small model, and atoms of one bonding differ by a few tenths of an eV in a glass. The core is frozen but for the hole."], "members": [{"member": "a vacancy of O (built at O208), 0.3 Å into the Si₀.₇₅Ge₀.₂₅ from interface 1: O200, 3.3 Å from the defect's centre, with bonds to two Si", "HSE06": 0.03, "r²SCAN": 0.03, "PBEsol": 0.03}, {"member": "a vacancy of O (built at O200), 1.8 Å into the amorphous SiO₂ from interface 1: O174, 2.6 Å from the defect's centre, with bonds to two Si", "HSE06": -0.32, "r²SCAN": -0.34, "PBEsol": -0.31}, {"member": "a vacancy of O (built at O204), 2.7 Å into the amorphous SiO₂ from interface 1: O192, 2.5 Å from the defect's centre, with bonds to two Si", "HSE06": -0.31, "r²SCAN": -0.31, "PBEsol": -0.31}, {"member": "a vacancy of O (built at O153), 5.6 Å into the amorphous SiO₂ from interface 1: O198, 2.3 Å from the defect's centre, with bonds to two Si", "HSE06": -0.08, "r²SCAN": -0.09, "PBEsol": -0.09}], "agreement": {"margin": 0.1, "all methods": {"on_each_member's_sign": {"agree": 2, "disagree": 0, "too_close_to_tell": 2}, "on_each_pair's_order": {"agree": 5, "disagree": 0, "too_close_to_tell": 1}}, "r²SCAN against HSE06": {"on_each_member's_sign": {"agree": 2, "disagree": 0, "too_close_to_tell": 2}, "on_each_pair's_order": {"agree": 5, "disagree": 0, "too_close_to_tell": 1}, "mean_difference": -0.0075, "mean_absolute_difference_as_percent_of_the_mean_size": 4.1, "mean_absolute_difference_in_changes_between_members_as_percent_of_their_mean_size": 5.5}, "PBEsol against HSE06": {"on_each_member's_sign": {"agree": 2, "disagree": 0, "too_close_to_tell": 2}, "on_each_pair's_order": {"agree": 5, "disagree": 0, "too_close_to_tell": 1}, "mean_difference": 0.0, "mean_absolute_difference_as_percent_of_the_mean_size": 2.7, "mean_absolute_difference_in_changes_between_members_as_percent_of_their_mean_size": 4.7}}}, {"quantity": "the change that the defect makes in an atom's Si 2p binding energy, in eV, with the defect in charge 0", "methods_and_checks": ["XPS binding energies by ΔSCF in VASP 6.6.1, with plane waves to 420 eV and PAW potentials, in the screened hybrid HSE06, the meta-GGA r²SCAN and the GGA PBEsol, each self-consistent. A binding energy is the total energy with one core electron taken from one atom, less the ground state's, with the atoms held. The valence electrons relax about the hole. The hole is spherical and has no spin, and the other core electrons are frozen, so there are no multiplets, spin–orbit splittings, satellites or widths. The structures were relaxed beforehand in our DFT code's HSE06. The runs have the one k-point (¼, ¼, ¼). The electron leaves the cell, and the hole's periodic images are removed by this study's own solution of Komsa and Pasquarello's model, with the layers' calculated optical permittivities. That leaves a lone hole at its nearest interface, with the thick layer on each side going on for ever, and with any layer of under 8.5 Å between them as it is. No layer has free carriers. The defect has the lowest form that a search found near its site, from starts that were built by rule or proposed by learned potentials. It's named as it was built, and its bonds show what it became. Only a few of the added and near atoms have a hole. Most near ones were picked for a bond to an added atom or for the largest change of their potential in our DFT code, so they aren't typical. Each charge has the spin that a search for lower electronic states found in our DFT code, and keeps it with the hole. Of the charges that stayed at the defect, those given are up to three that HSE06 has lowest as the Fermi level crosses the gap of Si₀.₇₅Ge₀.₂₅, with the one at its top, and the neutral one of a bare O vacancy. None under −4 was tried, and those over +4 only for some impurities and added protons. The defect's own images are removed by that model too, with static permittivities, and its cell is lined up with the clean stack at the far atoms. Each binding energy is calculated as a difference from the same line in a gas, and put on an absolute scale by the measured Si 2p at 107.3 eV in SiH₄ (as given in Ozaki, arXiv:1607.05544, 2016). A shift uses no measured value. The valence edge of Si₀.₇₅Ge₀.₂₅ is its bulk's, at the layer's middle in the clean stack, in each functional's own bands, and a crystal's includes spin–orbit coupling. Its distance from this cell's last filled level is our DFT code's, with r²SCAN's for PBEsol. A measurement from the Fermi level is higher by that level's height over the edge. Against measurements, this study's HSE06 values (r²SCAN's at metals) were off on average by 0.32 eV (28.4%) in 55 shifts of atoms at interfaces or defects (with the right sign in 50 of the 51 of 0.3 eV or more), 0.33 eV (12.1%) in 16 shifts between layers (with the right sign in 16 of the 16 of 0.3 eV or more) and 0.42 eV (42% of a typical shift of 1 eV) in 38 lines counted from another element's or from a metal's Fermi level. Our marks are 25% with nine right signs in ten for each of the first two groups, and 0.5 eV for the third. By those, the first misses. Without GeO₂'s values, whose miss led us to change Ge's PAW file, the first group was 0.29 eV (26.6%) off, and the first misses. 49 more measured values have no calculated one. A measured peak's assignment to a bonding is itself often inferred, and some were measured on another shell, as Ga's and Ge's 3d. Of the shifts in the first two groups, Si's 36 were 0.20 eV (10.8%) off. As a test of the frozen core, HSE06's shifts between gas molecules were set against all-electron ΔSCF in PySCF: Si 2p was, on average over 5 shifts, 0.26 eV (12%) too large. Each value is one atom's, in one small model, and atoms of one bonding differ by a few tenths of an eV in a glass. The core is frozen but for the hole."], "members": [{"member": "a vacancy of O (built at O208), 0.3 Å into the Si₀.₇₅Ge₀.₂₅ from interface 1: Si98, 1.4 Å from the defect's centre, with bonds to two Si, one Ge and one O", "HSE06": -0.55, "r²SCAN": -0.61, "PBEsol": -0.53}, {"member": "a vacancy of O (built at O208), 0.3 Å into the Si₀.₇₅Ge₀.₂₅ from interface 1: Si99, 1.4 Å from the defect's centre, with bonds to two Si, one Ge and one O", "HSE06": -0.61, "r²SCAN": -0.65, "PBEsol": -0.57}, {"member": "a vacancy of O (built at O200), 1.8 Å into the amorphous SiO₂ from interface 1: Si105, 1.4 Å from the defect's centre, with bonds to two Si, one Ge and one O", "HSE06": -0.64, "r²SCAN": -0.69, "PBEsol": -0.59}, {"member": "a vacancy of O (built at O200), 1.8 Å into the amorphous SiO₂ from interface 1: Si117, 1.4 Å from the defect's centre, with bonds to three O and one Si", "HSE06": -0.94, "r²SCAN": -1.0, "PBEsol": -0.91}, {"member": "a vacancy of O (built at O204), 2.7 Å into the amorphous SiO₂ from interface 1: Si131, 1.5 Å from the defect's centre, with bonds to three O and one Si", "HSE06": -0.63, "r²SCAN": -0.68, "PBEsol": -0.59}, {"member": "a vacancy of O (built at O204), 2.7 Å into the amorphous SiO₂ from interface 1: Si134, 1.2 Å from the defect's centre, with bonds to three O and one Si", "HSE06": -0.72, "r²SCAN": -0.77, "PBEsol": -0.69}, {"member": "a vacancy of O (built at O153), 5.6 Å into the amorphous SiO₂ from interface 1: Si118, 1.3 Å from the defect's centre, with bonds to three O and one Si", "HSE06": -0.62, "r²SCAN": -0.68, "PBEsol": -0.63}, {"member": "a vacancy of O (built at O153), 5.6 Å into the amorphous SiO₂ from interface 1: Si137, 1.3 Å from the defect's centre, with bonds to three O and one Si", "HSE06": -0.59, "r²SCAN": -0.66, "PBEsol": -0.59}], "agreement": {"margin": 0.1, "all methods": {"on_each_member's_sign": {"agree": 8, "disagree": 0}, "on_each_pair's_order": {"agree": 9, "disagree": 0, "too_close_to_tell": 19}}, "r²SCAN against HSE06": {"on_each_member's_sign": {"agree": 8, "disagree": 0}, "on_each_pair's_order": {"agree": 10, "disagree": 0, "too_close_to_tell": 18}, "mean_difference": -0.055, "mean_absolute_difference_as_percent_of_the_mean_size": 8.3, "mean_absolute_difference_in_changes_between_members_as_percent_of_their_mean_size": 8.6}, "PBEsol against HSE06": {"on_each_member's_sign": {"agree": 8, "disagree": 0}, "on_each_pair's_order": {"agree": 9, "disagree": 0, "too_close_to_tell": 19}, "mean_difference": 0.025, "mean_absolute_difference_as_percent_of_the_mean_size": 4.2, "mean_absolute_difference_in_changes_between_members_as_percent_of_their_mean_size": 19.5}}}]}